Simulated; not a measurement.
{"formula": "Ti3MnRu4", "space_group": "P4/mmm", "property": "magnetic moments under pressure", "method": {"name": "r²SCAN, from cells of slightly less and more volume with the shape and atoms relaxed, at 0 K", "program": "dft", "known_error": "In our tests of r²SCAN on three strongly magnetic metals, the net moment's fall with pressure was within 12% of the measured one in two of them, but three times too small in YFe₂, and in 29 crystals whose d ln m/d ln V was 1 or more, another meta-GGA found no magnetic order in half, and typically differed by a factor of two in the rest."}, "notes": ["The remaining notes are on the crystal's structure and ground state.", "A non-collinear magnetic order, of which none was calculated, may be lower.", "r²SCAN can give a metal moments that are too large, or that the real one lacks, and can choose the wrong order."], "caution": "The crystal's structure or ground state is in some doubt; see the notes after the results.", "values": {"log_moment_slope_with_log_volume": 0.76, "hydrostatic_bulk_modulus_GPa": 214}, "structure": {"cell": {"a": 3.063, "c": 12.171}, "sites": [["Ti", "1a", 0, 0, 0], ["Ti", "2g", 0, 0, 0.2544], ["Mn", "1b", 0, 0, 0.5], ["Ru", "2h", 0.5, 0.5, 0.1248], ["Ru", "2h", 0.5, 0.5, 0.3722]], "relaxed_in": "r²SCAN", "starting_structure": "a calculated one from the Alexandria database"}, "ground_state": {"method": "r²SCAN", "program": "dft", "energy_above_hull_meV_per_atom": 10, "magnetic_order": "antiferromagnetic"}, "notes_on_the_results": {"notes": ["With 2% less and more volume (steps of 0.02 in ln V), and the shape and atoms relaxed, in the same magnetic order, the pressure changes by +4.48 and −4.08 GPa, which is a bulk modulus of 214 GPa. Each 1% of volume changes a by 0.31% and c by 0.37%.", "The integral of the spin density's size, which is 0.57 μB per atom, changes by −1.51% when squeezed and by +1.52% when stretched, so d ln m/d ln V is 0.76.", "The remaining notes are on the crystal's structure and ground state.", "In its magnetic order, a distortion shifts atoms by up to 0.02 Å, which is averaged out in the structure that is given."]}, "run_times": {"this_property": ["r²SCAN relaxation in a fixed cell, 6 runs (32 atoms, 192 k-points, spin-polarised): from 73 s (2 steps) to 3.0 min (4 steps) on 16 vCPUs (AMD EPYC), summing to 15 min."]}}